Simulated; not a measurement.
{"formula": "YFe3", "space_group": "R-3m", "property": "relaxed structure and ground state", "method": {"name": "BLYP", "program": "dft", "in_general": "The crystal is relaxed with density functional theory in a plane-wave PAW code, using BLYP, a GGA functional, with spin. DFT starts from a learned potential's guess (PET-MAD or PET-OMat) where that lies near the starting structure, and from the starting structure too where the guess goes far. A few collinear magnetic orders are tried wherever a moment survives, and the relaxation keeps the starting symmetry unless such an order lowers it. All this is at 0 K, for perfectly ordered crystals, without zero-point energy, spin–orbit coupling, a Hubbard U or long-range dispersion forces."}, "structure": {"cell": {"a": 5.17, "c": 24.553}, "sites": [["Y", "3a", 0, 0, 0], ["Y", "6c", 0, 0, 0.1417], ["Fe", "3b", 0, 0, 0.5], ["Fe", "6c", 0, 0, 0.3326], ["Fe", "18h", 0.1662, 0.8338, 0.4144]], "relaxed_in": "BLYP", "starting_structure": "a calculated one from the Materials Project", "before_relaxation": {"space_group": "R-3m", "cell": {"a": 5.147, "c": 24.315}, "sites": [["Y", "3a", 0, 0, 0], ["Y", "6c", 0, 0, 0.142], ["Fe", "3b", 0, 0, 0.5], ["Fe", "6c", 0, 0, 0.3326], ["Fe", "18h", 0.166, 0.834, 0.4143]]}}, "values": {"volume_Å3_per_atom": 15.78, "density_g_per_cm3": 6.74, "formation_energy_eV_per_atom": -0.125, "band_gap_eV": 0.0, "magnetic_order": "ferromagnetic", "net_spin_moment_μB_per_formula_unit": 5.7, "largest_atomic_spin_moment_μB": 2.28}, "notes_on_the_results": {"notes": ["Relaxed YFe₃: space group R-3m, 12 atoms in the primitive cell, 15.78 Å³ per atom, 6.74 g/cm³", "Neighbours: Y1 has 18 Fe (6 at 2.98 and 12 at 3.26 Å) and 2 Y at 3.48 Å. Y2 has 12 Fe (6 at 2.98, 3 at 3.05 and 3 at 3.10 Å) and 4 Y (3 at 3.23 and 1 at 3.48 Å). Fe1 has 6 Fe at 2.57 Å and 6 Y at 3.05 Å [icosahedron]. Fe2 has 9 Fe (3 at 2.48, 3 at 2.50 and 3 at 2.98 Å) and 3 Y at 2.98 Å. Fe3 has 7 Fe at 2.48 to 2.59 Å and 5 Y (2 at 2.98, 1 at 3.10 and 2 at 3.26 Å) [icosahedron].", "Formation energy: −0.125 eV per atom, from hcp Y (space group P6_3/mmc) and ferromagnetic bcc Fe (space group Im-3m).", "Magnetism: ferromagnetic, with a net moment of 5.70 μB per formula unit (μ₀M = 1.051 T). The moments within atomic spheres, whose radii are about 0.4 of each atom's shortest bond and so grow with it, are Y1 −0.22, Y2 −0.29, Fe1 1.92, Fe2 2.28, Fe3 2.09 μB. The opposed moments on Y are too small to count in the order's name, and over 0.5 μB they would make it ferrimagnetic.", "This is the lowest state found from 20 collinear starts. On the structure relaxed from parallel spins, rougher runs with fewer k-points give the states these energies in meV per Fe, by the share of pairs that are opposed: parallel, 0; none of Fe2–Fe3 at 2.48 Å, all at 2.50 Å and none of Fe1–Fe3 at 2.57 Å, +52; all of Fe2–Fe3 at 2.48 Å, none at 2.50 Å and none of Fe1–Fe3 at 2.57 Å, +61. With each relaxed and with the full k-points, the best other state lies 44 meV per Fe higher. The list leaves out further states, from +84 up.", "Band gap (BLYP): none, so it is a metal. The density of states at the Fermi level, averaged over about 0.1 eV, is 1.10 per eV per atom. Its spin polarisation is 3%, in favour of the majority spin."]}, "run_times": {"this_calculation": ["BLYP single point, 13 runs: from 7 s (12 atoms, 64 k-points, spin-polarised) to 30 s (12 atoms, 500 k-points, spin-polarised) on 4 vCPUs (AMD EPYC), summing to 3.7 min.", "BLYP single point, 3 runs (spin-polarised): from 16 s (24 atoms, 256 k-points) to 37 s (24 atoms, 100 k-points, light settings) on 16 vCPUs, summing to 76 s.", "BLYP relaxation, 3 runs (spin-polarised): from 15 s (24 atoms, 98 k-points, 5 steps) to 44 s (12 atoms, 256 k-points, 7 steps) on 16 vCPUs, summing to 77 s.", "BLYP single point, 5 runs (spin-polarised, light settings): from 20 s to 7.2 min (both of those: 12 atoms, 196 k-points) on 4 vCPUs (AMD EPYC), summing to 9.8 min.", "BLYP single point, 3 runs (12 atoms, 196 k-points, spin-polarised, light settings): 82 s to 3.4 min each on 16 vCPUs, summing to 6.2 min.", "BLYP single point, with its SCF unconverged, 3 runs (12 atoms, 196 k-points, spin-polarised, light settings): 2.9 to 5.0 min each on 4 vCPUs (AMD EPYC), summing to 12 min.", "BLYP single point with band energies (12 atoms, 500 k-points, bands at 150 k-points, spin-polarised): 14 s on 16 vCPUs (AMD EPYC).", "Together these used 4.1 vCPU-hours."]}}